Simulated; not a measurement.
{"material": "amorphous In₅₆Si₂₅Sn₁₁Zn₈ oxide", "nominal_atomic_percent": {"In": 21.21, "O": 62.12, "Si": 9.47, "Sn": 4.17, "Zn": 3.03}, "how_its_cells_were_made": "The learned potential PET-MAD-S 1.6 cooled 6 melts of about 102 atoms (starting temperature 3400 to 3800 K) at 75 to 84 K/ps, with its pressure corrected to DFT's, to 45% of their starting temperature, and then to 300 K in a few ps. VASP, in r²SCAN+rVV10 without spin, then relaxed each glass's atoms and volume at 0 K. Springs kept the hot anions from pairing. So fast a quench leaves more disorder than a real glass has, and the composition may really crystallise or unmix.", "cell": "Number 2 of 6. One cell's values scatter about the glass's.", "atoms_in_the_cell": {"In": 22, "O": 64, "Si": 10, "Sn": 4, "Zn": 3}, "structure": {"method": "A learned potential's quench, last relaxed in r²SCAN+rVV10 by our DFT code.", "cubic_cell_side_angstrom": 11.131, "positions_angstrom": {"In": [[9.85, 3.46, 10.62], [8.83, 3.73, 4.82], [10.1, 0.03, 3.35], [7.01, 1.42, 10.67], [6.8, 6.38, 4.96], [4.17, 8.64, 7.48], [0.89, 3.56, 2.36], [5.47, 3.83, 2.49], [9.99, 7.3, 4.75], [4.06, 10.59, 10.15], [8.79, 2.08, 7.77], [9.7, 7.66, 10.62], [4.01, 0.76, 5.01], [8.79, 5.18, 2.04], [10.26, 5.1, 7.42], [0.78, 7.71, 8.18], [4.19, 6.56, 10.72], [0.71, 1.93, 5.42], [1.16, 9.29, 0.54], [10.27, 10.97, 9.97], [8.06, 7.83, 7.72], [5.55, 3.09, 6.15]], "O": [[9.82, 6.97, 8.63], [1.07, 5.51, 8.37], [4.52, 9.44, 5.55], [5.17, 1.05, 6.65], [7.62, 8.53, 9.71], [0.08, 7.64, 1.2], [0.71, 10.1, 2.53], [10.4, 0.14, 5.44], [9.47, 9.61, 0.31], [2.09, 0.6, 6.38], [0.75, 3.32, 9.88], [3.03, 4.71, 10.19], [6.1, 7.43, 7.09], [8.75, 1.89, 3.85], [3.54, 1.41, 9.89], [2.72, 9.97, 8.47], [2.51, 7.33, 0.53], [5.47, 5.15, 0.74], [6.17, 10.71, 10.81], [4.66, 3.84, 7.9], [9.04, 1.56, 10.19], [0.5, 9.77, 7.17], [3.72, 4.43, 3.28], [7.15, 4.86, 3.42], [5.91, 10.82, 3.97], [6.25, 5.78, 9.52], [9.53, 8.9, 3.56], [0.58, 5.67, 10.85], [6.51, 2.14, 1.52], [6.09, 3.19, 10.16], [6.79, 8.33, 4.34], [2.74, 5.59, 5.44], [5.32, 10.16, 8.37], [9.8, 5.35, 3.88], [8.28, 10.94, 2.33], [2.93, 10.37, 0.78], [2.29, 2.4, 1.33], [10.35, 3.12, 6.34], [10.15, 3.67, 1.49], [1.35, 7.73, 4.28], [9.2, 3.92, 8.72], [7.04, 1.03, 8.41], [6.93, 10.23, 6.34], [3.81, 6.87, 8.6], [2.9, 11.04, 3.59], [1.34, 3.7, 4.42], [9.39, 8.85, 6.39], [8.57, 6.24, 6.17], [2.31, 7.83, 6.73], [4.93, 8.52, 10.41], [8.04, 4.57, 0.12], [8.69, 7.04, 1.22], [0.46, 1.52, 3.31], [0.23, 6.49, 6.15], [0.26, 8.9, 9.79], [5.44, 5.18, 5.82], [6.64, 8.67, 1.17], [1.4, 5.52, 2.26], [0.56, 0.42, 0.29], [5.64, 2.31, 4.08], [0.79, 0.72, 8.73], [9.45, 11.1, 7.9], [7.61, 3.09, 6.35], [3.46, 2.89, 5.48]], "Si": [[1.62, 10.91, 7.72], [1.75, 6.85, 5.57], [6.53, 4.66, 10.68], [1.46, 4.78, 9.78], [6.16, 0.06, 7.47], [2.9, 4.17, 4.63], [1.2, 6.48, 1.04], [10.12, 10.26, 6.68], [6.06, 9.6, 5.04], [6.44, 9.07, 10.74]], "Sn": [[8.41, 8.93, 1.94], [5.19, 5.72, 7.76], [7.04, 1.15, 3.18], [1.87, 0.6, 1.97]], "Zn": [[1.98, 9.4, 3.87], [1.7, 1.67, 10.34], [4.17, 3.12, 9.57]]}}, "density": {"method": "The volume that VASP's r²SCAN+rVV10 gave after the learned potential's quench.", "known_error": "It was 4% from the measured density (root mean square) in 45 oxide glasses and dense films.", "g_per_cm3": 5.42}, "thermal_conductivity": {"method": "Calculated by the harmonic theory of Allen and Feldman, in r²SCAN+rVV10 without spin, by our plane-wave PAW DFT code. That relaxed the cell's atoms again at its volume, to 0.003 eV/Å, and found its force constants by perturbation theory, at 500 eV and Γ. They were interpolated to 4×4×4 wavevectors, with the long-ranged forces of the Born charges. A mode's diffusivity sums its couplings to the others by the heat flux, and we gave that sum's delta function a Gaussian's standard deviation of 1.1 meV, which is four spacings of the lower half of the modes. The modes have Bose–Einstein statistics, and the structure is frozen at every temperature. Anharmonicity, the long free paths of sound waves, any electrons' heat and a film's interfaces are left out.", "known_error": "It usually reads low, and it failed its check on films. For about 55 bulk oxide glasses at room temperature, it gave a median 0.8 of the measured value, and 0.65 to 1.1 for eight in ten. About a quarter of those were measured as diffusivities, which we multiplied by our own heat capacities. For 19 oxide and nitride films the median was 0.8 too, but that range was 0.5 to 1.6, and it predicted the changes between one laboratory's films no better than assuming none. In–Zn and In–Ga–Zn oxides read 0.45 to 0.75, and no oxide of Hf or Zr could be checked. Other temperatures are nearly unchecked, and the cold values can be much lower still, as Si₃N₄'s was at 100 K.", "at_300_k_w_per_m_k": 0.638, "along_x_y_and_z_at_300_k_w_per_m_k": [0.574, 0.7, 0.639], "by_temperature_w_per_m_k": {"100 K": 0.379, "150 K": 0.485, "200 K": 0.556, "250 K": 0.604, "300 K": 0.638, "400 K": 0.681, "500 K": 0.705, "600 K": 0.72}}, "dielectric_response": {"method": "Perturbation theory in r²SCAN+rVV10 by our DFT code, on a shifted 2×2×2 mesh, with the ions' part from the harmonic modes at Γ. One soft mode can dominate that part in a cell.", "known_error": "These weren't themselves checked against measurements. In 356 oxide cells both constants were a median 2% above those of a method in VASP, whose static constant erred by about 25% against measured oxides. That one was 1.6 to 1.8 times too high for five of nine films with much La or Zr, and only 0.4 to 0.6 of the four highest measured constants, those of Nb₂O₅, SrTa₂O₆, LaLuO₃ and a bismuth borate.", "electronic_dielectric_constant": 3.62, "static_dielectric_constant": 11.1, "mean_born_charges_e": {"In": 3.24, "O": -1.94, "Si": 3.24, "Sn": 3.68, "Zn": 2.08}}, "run_times": ["r²SCAN+rVV10 relaxation, perturbation theory with a field and Allen–Feldman sums in our DFT code (103 atoms): 702 s on 16 vCPUs (AMD EPYC)."]}